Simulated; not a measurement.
{"formula": "Zr4Al3C6", "space_group": "P6_3/mmc", "property": "pair of antisites", "of": {"defect": "Al and Zr on each other's sites", "charge": 0}, "method": {"name": "r²SCAN supercell, relaxed in a fixed cell", "program": "dft", "known_error": "It wasn't checked against measurement; in our tests larger cells changed it by up to 0.52 eV, and may change it by more where the two atoms aren't neighbours or leave their sites."}, "notes": ["Two nearby atoms of unlike elements, from among Al and Zr, were exchanged in a supercell of 182 atoms that repeats every 8.9 Å, and all atoms were relaxed in the fixed cell.", "An element's sites are numbered in the order in which the structure lists them."], "values": {"energy_to_exchange_two_nearby_atoms_eV": 3.21}, "structure": {"cell": {"a": 3.348, "c": 33.048}, "sites": [["Zr", "4e", 0, 0, 0.1206], ["Zr", "4f", "1/3", "2/3", 0.0401], ["Al", "2c", "1/3", "2/3", 0.25], ["Al", "4f", "1/3", "2/3", 0.6893], ["C", "2a", 0, 0, 0], ["C", "2d", "1/3", "2/3", 0.75], ["C", "4f", "1/3", "2/3", 0.1684], ["C", "4f", "1/3", "2/3", 0.5832]], "relaxed_in": "r²SCAN", "starting_structure": "a calculated one from the Materials Project"}, "ground_state": {"method": "r²SCAN", "program": "dft", "energy_above_hull_meV_per_atom": 0, "magnetic_order": "none"}, "notes_on_the_results": {"notes": ["The cheapest pair is Al2–Zr1 (2.98 Å), whose exchange takes 3.21 eV.", "The mean distance to the atoms that were nearest to each site goes from 2.04 to 2.15 Å with Zr on Al2's site (4 C) and from 2.39 to 2.40 Å with Al on Zr1's site (6 C, which end at 2.10 to 2.86 Å). Those atoms are each site's nearest before the swap, and needn't be so afterwards.", "The swap is set against the supercell relaxed without it, which lies 0.02 eV under the undistorted crystal. A learned potential (PET-OMat) gave DFT its first guesses, and found no other low minimum by pushing the atoms around this pair, leaving aside any in which it goes back. Also relaxed: Al1–Zr1 (4.69 Å), 0.57 eV higher; Al2–Zr2 (5.29 Å), 0.88 eV higher. That comparison is only on the relaxation's coarser k-points. Further pairs were relaxed only with that potential, which puts Al1–Zr2 (7.70 Å) and Al1–Zr2 (6.94 Å) higher, though it can misrank them."]}, "run_times": {"this_property": ["Choice of a supercell: 2 s on 16 vCPUs (AMD EPYC).", "The learned potential PET-OMat, relaxations of a supercell with an antisite pair (182 atoms, 5 defect positions): 2.9 min on 16 vCPUs (AMD EPYC).", "r²SCAN relaxation in a fixed cell, 4 runs (182 atoms, 9 k-points): from 1.9 min to 4.4 min (both of those: 6 steps) on 16 vCPUs, summing to 12 min.", "r²SCAN single point, 7 runs (182 atoms): from 2.0 min (9 k-points, spin-polarised) to 14 min (98 k-points) on 16 vCPUs, summing to 35 min.", "r²SCAN single point (182 atoms, 9 k-points, spin-polarised): 8 s on one H100 GPU.", "r²SCAN single point (26 atoms, 686 k-points): 90 s on 16 vCPUs (AMD EPYC).", "r²SCAN single point (26 atoms, 63 k-points): 32 s on 4 vCPUs (Intel Xeon 6975P-C).", "Together these used 14 vCPU-hours and 8 s of an H100.", "Its runs, timed or not, include those on the perfect crystal."]}}